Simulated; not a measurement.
{"formula": "Mg2ZnSb2", "space_group": "Ibam", "property": "relaxed structure and formation energy", "method": {"name": "r²SCAN", "program": "dft", "known_error": "On compounds other than oxides and halides in our tests, it missed measured formation enthalpies by 0.06 eV per atom and volumes by 1.6% on average. Its competing phases and elements may have used any of our builds. Put on one zero, their energies agreed within 0.13 meV per atom in nine of ten, but about one magnetic run in fifty ended in another state."}, "notes": ["A learned potential took the relaxation's first steps, and DFT finished it. No distortion of lower symmetry was looked for, except any that an order of spins or orbitals brings, so the crystal may be unstable against one.", "The values with spin–orbit coupling rest on a further run, with no atom moved. All the others leave it out.", "The hull is built from a list of measured and predicted phases of these elements, in the same method. Most of those were relaxed by a learned potential and then loosely by DFT, which in a few left the potential's cell as it was.", "The states at the Fermi level are averaged over about 0.1 eV.", "The formation energy is relative to hcp Mg, hcp Zn and rhombohedral Sb."], "structure": {"cell": {"a": 6.833, "b": 11.85, "c": 5.913}, "sites": [["Mg", "8j", 0.1593, 0.3796, 0], ["Zn", "4a", 0, 0, 0.25], ["Sb", "8j", 0.2376, 0.1369, 0]], "relaxed_in": "r²SCAN", "before_relaxation": {"source": "a guess, made by putting other elements into another crystal's structure, and relaxing or resizing it with learned potentials", "space_group": "Ibam", "cell": {"a": 6.827, "b": 11.709, "c": 5.969}, "sites": [["Mg", "8j", 0.1635, 0.3799, 0], ["Zn", "4a", 0, 0, 0.25], ["Sb", "8j", 0.2431, 0.1359, 0]]}}, "values": {"formation_energy_eV_per_atom": -0.302, "energy_above_hull_meV_per_atom": 62, "cohesive_energy_eV_per_atom": 2.3, "band_gap_eV": 0.0, "states_at_fermi_level_per_eV_per_atom": 0.1, "unenhanced_sommerfeld_coefficient_mJ_per_K2_per_mol_of_atoms": 0.23, "density_g_per_cm3": 4.96, "volume_Å3_per_atom": 23.94, "magnetic_order": "none", "formation_energy_with_spin_orbit_eV_per_atom": -0.301, "band_gap_with_spin_orbit_eV": 0.0, "states_at_fermi_level_with_spin_orbit_per_eV_per_atom": 0.11, "dimensions_of_bonding": 3, "is_polar": false, "nearest_neighbours_Å": {"Zn–Sb": 2.73, "Mg–Sb": 2.89}, "neighbours": {"Mg": "5 Sb at 2.89 to 3.13 Å, 2 Zn at 3.10 Å and 3 Mg (1 at 3.59 and 2 at 3.67 Å)", "Zn": "4 Sb at 2.73 Å, 2 Zn at 2.96 Å and 4 Mg at 3.10 Å", "Sb": "2 Zn at 2.73 Å and 5 Mg at 2.89 to 3.13 Å"}, "shortest_distances_of_other_pairs_Å": {"Sb–Sb": 3.99}, "lowest_mixture_of_other_formulas": [{"formula": "Mg3Sb2", "space_group": "Ia-3", "share_of_atoms": 0.667, "formation_energy_eV_per_atom": -0.517, "structure_is_from": "the Materials Project"}, {"formula": "ZnSb2", "space_group": "P2_1/c", "share_of_atoms": 0.2, "formation_energy_eV_per_atom": -0.097, "structure_is_by_analogy": true}, {"formula": "Zn", "share_of_atoms": 0.133}], "energy_above_that_mixture_meV_per_atom": 62}, "notes_on_the_results": {"notes": ["Another structure of this formula, one from the Materials Project in space group P3m1, lies 44 meV per atom below the crystal. That structure has a formation energy of −0.345 eV per atom and 24.7 Å³ per atom, and is listed with 5 atoms in its primitive cell. On its own mesh of k-points, that structure's gap is 0.2 eV in r²SCAN (a full calculation, which looks between those k-points, may find it up to 1 eV narrower, or closed).", "The Mg₃Sb₂ in the mixture lies 21 meV per atom below its usual form, which is in space group P-3m1 (COD 1539534).", "The relaxed crystal is itself among the listed phases, one built by analogy with a form of Ba₂ZnSb₂.", "No moments survive from a start with parallel spins.", "It has no gap, as the valence and conduction bands overlap, by at least 0.48 eV.", "With spin–orbit coupling it has no gap, as the valence and conduction bands overlap by at least 0.60 eV. Without it there is none, as they overlap by at least 0.48 eV. The two overlaps come from different k-points, so a change in them needn't all be the coupling's."]}, "run_times": {"relaxation_and_ground_state": ["The learned potential PET-MAD, first guess at the structure, which DFT may not use (10 atoms): 12 s on 4 vCPUs (AMD EPYC).", "r²SCAN single point, 4 runs (10 atoms): from 9 s (135 k-points, light settings) to 22 s (432 k-points) on 4 vCPUs (AMD EPYC), summing to 53 s.", "r²SCAN relaxation (10 atoms, 180 k-points, 6 steps): 10 s on 16 vCPUs (AMD EPYC).", "r²SCAN single point with band energies, 2 runs (10 atoms, 240 k-points): 12 s (bands at 169 k-points) and 20 s (bands at 520 k-points) on 16 vCPUs (AMD EPYC).", "r²SCAN single point with band energies, 2 runs (10 atoms, 240 k-points): 12 s (bands at 10 k-points) and 15 s (bands at 21 k-points) on 4 vCPUs (AMD EPYC).", "r²SCAN single point with density of states (10 atoms, 75 k-points, 600-point k-mesh for the density of states): 10 s on 16 vCPUs (AMD EPYC).", "r²SCAN+SOC single point with density of states (10 atoms, 75 k-points, 600-point k-mesh for the density of states): 22 s on 16 vCPUs (AMD EPYC).", "r²SCAN+SOC single point with band energies (10 atoms, 75 k-points, bands at 12 k-points): 9 s on 16 vCPUs (AMD EPYC).", "Together these used 28 vCPU-minutes."]}}